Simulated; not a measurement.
{"formula": "K5VI8", "space_group": "Cmmm", "property": "Bader charges", "method": {"name": "r²SCAN+U+rVV10 (U = 1 eV on V), with Bader's analysis of the density", "program": "our DFT code", "known_error": "In our tests on over 100 crystals, our DFT code's and VASP's mean charges of an element differed by 0.01 e in the median, and by about 0.3 e at most, in perchlorates, where our DFT code's match a calculation with all the electrons."}, "notes": ["Sites are numbered by element in the order of the structure's list, and are given only where an element's atoms differ by 0.05 e or more.", "A Bader charge is not an oxidation state: in a salt it's usually smaller, and in an alloy it also counts how the atoms share the space.", "Our own script averages the atoms' charges, and gives any maximum of the density on a bond between two like atoms of a non-metal or metalloid to those atoms.", "The values leave out spin–orbit coupling.", "The remaining notes are on the crystal's structure and ground state.", "In our tests on five chlorides and bromides, the gap in r²SCAN with a U was up to 1.5 eV too narrow.", "With spin–orbit coupling a gap in r²SCAN+U+rVV10 is usually too narrow, so it needn't be nearer the real one than the gap without.", "r²SCAN+U+rVV10 can choose the wrong magnetic order, or give one to a crystal that really has none."], "caution": "The crystal's structure or ground state is in some doubt; see the notes after the results.", "structure": {"cell": {"a": 9.689, "b": 13.681, "c": 9.761}, "sites": [["K", "2a", 0, 0, 0], ["K", "8m", 0.25, 0.25, 0.2493], ["V", "2d", 0, 0, 0.5], ["I", "4i", 0, 0.2547, 0], ["I", "4j", 0, 0.2096, 0.5], ["I", "8o", 0.2064, 0, 0.2999]], "relaxed_in": "r²SCAN+U+rVV10 (U = 1 eV on V)", "starting_structure": "a calculated one, made by putting other elements into a structure from the Materials Project or the Crystallography Open Database and relaxing it with the learned potential PET-OMat"}, "values": {"mean_charges_e": {"K": 0.83, "V": 1.47, "I": -0.7}, "charges_of_unlike_sites_e": {"I1": -0.82, "I2": -0.7, "I3": -0.64}, "mean_basin_volumes_Å3": {"K": 22.9, "V": 12.0, "I": 55.7}}, "ground_state": {"method": "r²SCAN+U+rVV10", "program": "our DFT code", "energy_above_hull_meV_per_atom": 50, "magnetic_order": "ferromagnetic", "kind_of_order_is_decided_in_this_method": false}, "notes_on_the_results": {"notes": ["The basins leave out 12% of the cell, where the density is under 0.001 electrons per bohr³.", "The remaining notes are on the crystal's structure and ground state.", "The magnetic order is undecided, since the lowest states are too close to rank with confidence. The spins lie 8.4 Å or more apart and hardly couple, so they would be paramagnetic at all but the lowest temperatures."]}, "run_times": {"this_property": ["Our DFT code, r²SCAN+U+rVV10 single point with Bader charges (14 atoms, 64 k-points, spin-polarised): 62 s on 16 vCPUs (Intel Xeon)."]}}